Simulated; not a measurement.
{"material": "HfRu on H-terminated diamond(001)", "family": "contacts to diamond", "design": {"semiconductor": "diamond", "face": "(001)", "contact": "HfRu", "termination": "H"}, "name": "HfRu on H-terminated diamond(001)", "semiconductor": "diamond", "semiconductor_face": "(001)", "contact": "HfRu", "contact_structure": "relaxed from COD 1538250", "contact_space_group": "Pm-3m", "spin": "none, so any magnetic order is left out", "terminating_element": "H", "segregated_element": null, "method": "Periodic cells of alternating semiconductor and contact, each with two interfaces and its own orientation of the contact, which takes the strain. The learned potential PET-MAD chose each cell's endings and arrangement. Our DFT code then relaxed all but the semiconductor's middle in r²SCAN (PAW, 480 eV). A barrier joins r²SCAN's Fermi level to the bulk's HSE06 band edges through the electrostatic potential in that middle, with spin–orbit coupling in the valence edge. It and the interface energy are means of the cell's two interfaces. The interface energy is against the bulk semiconductor and the strained contact, whose strain energy is the learned potential's, at the chemical potentials given, which are in the middle of any range that is left free, and against the pure element for any added atoms. That with no reservoir has each cell at the potentials that favour it least, of those that the two crystals allow. A relaxation has settled once its forces are under 0.12 eV/Å and the next step promises under 0.03 eV, or once they are under 0.35 eV/Å and two steps have gained under 0.03 eV.", "check_against_measurements": {"summary": "This method failed its comparison with measurements on such contacts. Against published hole barriers of 38 contacts on bare or terminated diamond, it was 0.62 eV off (root mean square), and 0.31 eV too high on average. The difference between two contacts or terminations was 0.66 eV off, which ties with the 0.67 eV of predicting none. Compounds and interface energies are unchecked. That comparison came before terminated faces were made to keep their order, and a rerun of most of those cases was no better. The calculated gap is 5.30 eV, against a measured 5.47 (as quoted by Baumann and Nemanich, Journal of Applied Physics 83, 2072, 1998). So these values are this method's, and aren't known to be a real contact's.", "properties": {}}, "notes": ["with one cell, the barrier is that of the arrangement found, and another search could give a different one", "every interface is clean and at 0 K; the search lets the outer 3 to 4 Å of each crystal mix, which for a reactive metal can take up most or all of the contact, as that may be only 11 Å thick", "the search is short and can miss the lowest arrangement, and the barriers have no image lowering or band bending", "the k-mesh is shifted to leave out the zone's centre, so states at a band's very edge aren't sampled; a negative barrier means that the Fermi level lies in the band, and its size is rough", "VASP supplied the band edges' small steps from the k-mesh to the true extrema, and the spin–orbit shift", "each face has one terminating atom for each of its outer atoms, and the search favoured arrangements that keep that layer on it under the contact"], "electron_barrier_eV": 3.84, "hole_barrier_eV": 1.45, "hse06_band_gap_eV": 5.3, "interface_energy_J_per_m2": 2.79, "interface_energy_with_no_reservoir_J_per_m2": 3.2, "values_are": "means over the cells", "cells_without_a_result": 0, "barrier_standard_error_eV": 0.14, "barrier_standard_error_is": "from the 0.14 eV by which such a contact's cells usually scatter", "chemical_potentials_against_the_elements_eV": {"C": 0.0, "Hf": -0.86, "Ru": -0.86}, "cells": [{"contact_face": "(100)", "contact_strains_percent": [-1.4, -1.4], "area_angstrom2": 50.7, "formula": "C184H16Hf23Ru20", "electron_barrier_eV": 3.84, "hole_barrier_eV": 1.45, "interface_energy_J_per_m2": 2.79, "k_mesh": [4, 4, 1], "largest_force_eV_per_angstrom": 0.342, "relaxation_settled": true, "thickest_mixed_layer_angstrom": 0.0, "contact_atoms": 43, "contact_atoms_over_3.6_angstrom_from_the_semiconductors": 43, "structure_from_the_learned_potential": {"lattice_angstrom": [[5.035, 5.035, 0.0], [-5.035, 5.035, 0.0], [1.988, -1.167, 40.619]], "species": ["Hf", "Hf", "Hf", "Hf", "Hf", "Ru", "Ru", "Ru", "Ru", "Ru", "Hf", "Hf", "Hf", "Hf", "H", "H", "H", "H", "H", "H", "H", "H", "C", "C", "C", "C", "C", "C", "C", "C", "C", "C", "C", "C", "C", "C", "C", "C", "C", "C", "C", "C", "C", "C", "C", "C", "C", "C", "C", "C", "C", "C", "C", "C", "C", "C", "C", "C", "C", "C", "C", "C", "C", "C", "C", "C", "C", "C", "C", "C", "C", "C", "C", "C", "C", "C", "C", "C", "C", "C", "C", "C", "C", "C", "C", "C", "C", "C", "C", "C", "C", "C", "C", "C", "C", "C", "C", "C", "C", "C", "C", "C", "C", "C", "C", "C", "C", "C", "C", "C", "C", "C", "C", "C", "C", "C", "C", "C", "C", "C", "C", "C", "C", "C", "C", "C", "C", "C", "C", "C", "C", "C", "C", "C", "C", "C", "C", "C", "C", "C", "C", "C", "C", "C", "C", "C", "C", "C", "C", "C", "C", "C", "C", "C", "C", "C", "C", "C", "C", "C", "C", "C", "C", "C", "C", "C", "C", "C", "C", "C", "C", "C", "C", "C", "C", "C", "C", "C", "C", "C", "C", "C", "C", "C", "C", "C", "C", "C", "C", "C", "C", "C", "C", "C", "C", "C", "C", "C", "C", "C", "C", "C", "C", "C", "C", "C", "H", "H", "H", "H", "H", "H", "H", "H", "Hf", "Hf", "Hf", "Hf", "Ru", "Ru", "Ru", "Ru", "Ru", "Hf", "Hf", "Hf", "Hf", "Hf", "Ru", "Ru", "Ru", "Ru", "Ru", "Hf", "Hf", "Hf", "Hf", "Hf", "Ru", "Ru", "Ru", "Ru", "Ru"], "cartesian_positions_angstrom": [[2.227, 3.658, -16.998], [3.253, 6.669, -17.006], [-0.783, 4.683, -16.997], [0.241, 7.693, -16.997], [-3.801, 5.676, -16.859], [-1.731, 6.719, -15.337], [4.195, 4.629, -15.338], [0.187, 2.712, -15.338], [-2.756, 3.605, -15.34], [1.233, 5.676, -15.189], [3.49, 6.56, -13.805], [2.117, 3.413, -13.802], [0.351, 7.934, -13.802], [-1.026, 4.789, -13.798], [0.002, 8.828, -10.721], [-0.002, 1.242, -10.723], [0.002, 6.276, -10.726], [2.525, 6.271, -10.73], [-2.518, 3.789, -10.727], [-2.51, 6.272, -10.728], [0.008, 3.792, -10.73], [2.532, 3.789, -10.722], [0.004, 0.807, -9.718], [0.008, 9.263, -9.713], [2.522, 5.839, -9.72], [-2.515, 4.223, -9.72], [0.003, 5.839, -9.719], [0.007, 4.228, -9.723], [-2.51, 5.839, -9.721], [2.525, 4.227, -9.713], [-3.769, 6.2, -8.913], [-1.253, 3.868, -8.914], [-3.77, 3.868, -8.905], [3.779, 6.199, -8.91], [1.264, 3.867, -8.909], [3.784, 3.863, -8.911], [1.262, 6.204, -8.917], [-1.253, 6.199, -8.911], [1.266, 2.514, -8.096], [-1.257, 2.516, -8.098], [1.261, 7.549, -8.098], [-1.254, 7.548, -8.102], [-3.773, 5.037, -7.92], [1.262, 5.039, -7.925], [-1.256, 5.033, -7.923], [3.778, 5.031, -7.923], [0.005, 2.514, -7.173], [0.002, 7.548, -7.175], [2.518, 7.548, -7.171], [2.527, 2.517, -7.173], [0.003, 5.033, -7.072], [-5.034, 5.032, -7.071], [2.52, 5.035, -7.069], [-2.514, 5.035, -7.07], [0.004, 3.759, -6.229], [0.003, 6.306, -6.23], [0.002, 8.792, -6.233], [0.001, 1.27, -6.227], [2.52, 3.76, -6.229], [2.52, 6.307, -6.226], [-2.515, 3.76, -6.232], [-2.514, 6.308, -6.229], [-1.254, 8.799, -5.341], [1.262, 3.766, -5.336], [-1.255, 6.309, -5.338], [1.262, 1.278, -5.339], [1.26, 6.31, -5.337], [-1.257, 1.271, -5.335], [1.261, 8.799, -5.341], [-1.256, 3.763, -5.34], [1.259, 5.038, -4.452], [3.776, 5.033, -4.452], [-1.259, 5.035, -4.454], [-3.776, 5.038, -4.456], [-1.258, 7.555, -4.444], [1.259, 7.556, -4.443], [1.258, 2.52, -4.442], [-1.259, 2.519, -4.444], [0.0, 0.0, -3.561], [0.0, 2.518, -3.561], [-2.518, 2.518, -3.561], [-2.518, 5.036, -3.561], [2.518, 2.518, -3.561], [2.518, 5.036, -3.561], [0.0, 5.036, -3.561], [0.0, 7.553, -3.561], [0.0, 1.259, -2.67], [0.0, 3.777, -2.67], [-2.518, 3.777, -2.67], [-2.518, 6.294, -2.67], [2.518, 3.777, -2.67], [2.518, 6.294, -2.67], [0.0, 6.294, -2.67], [0.0, 8.812, -2.67], [-3.777, 3.777, -1.78], [1.259, 1.259, -1.78], [-1.259, 1.259, -1.78], [-1.259, 3.777, -1.78], [-1.259, 6.294, -1.78], [3.777, 3.777, -1.78], [1.259, 3.777, -1.78], [1.259, 6.294, -1.78], [-3.777, 5.036, -0.89], [1.259, 2.518, -0.89], [-1.259, 2.518, -0.89], [-1.259, 5.036, -0.89], [-1.259, 7.553, -0.89], [3.777, 5.036, -0.89], [1.259, 5.036, -0.89], [1.259, 7.553, -0.89], [-2.518, 2.518, 0.0], [-2.518, 5.036, 0.0], [0.0, 0.0, 0.0], [0.0, 2.518, 0.0], [0.0, 5.036, 0.0], [0.0, 7.553, 0.0], [2.518, 2.518, 0.0], [2.518, 5.036, 0.0], [-2.518, 3.777, 0.89], [-2.518, 6.294, 0.89], [0.0, 1.259, 0.89], [0.0, 3.777, 0.89], [0.0, 6.294, 0.89], [0.0, 8.812, 0.89], [2.518, 3.777, 0.89], [2.518, 6.294, 0.89], [-1.259, 1.259, 1.78], [-1.259, 3.777, 1.78], [-3.777, 3.777, 1.78], [1.259, 1.259, 1.78], [1.259, 3.777, 1.78], [1.259, 6.294, 1.78], [-1.259, 6.294, 1.78], [3.777, 3.777, 1.78], [-1.259, 2.518, 2.67], [-1.259, 5.036, 2.67], [-3.777, 5.036, 2.67], [1.259, 2.518, 2.67], [1.259, 5.036, 2.67], [1.259, 7.553, 2.67], [-1.259, 7.553, 2.67], [3.777, 5.036, 2.67], [0.0, 0.0, 3.561], [0.0, 2.518, 3.561], [-2.518, 2.518, 3.561], [-2.518, 5.036, 3.561], [2.518, 2.518, 3.561], [2.518, 5.036, 3.561], [0.0, 5.036, 3.561], [0.0, 7.553, 3.561], [2.514, 6.294, 4.445], [-2.516, 6.295, 4.447], [-2.515, 3.779, 4.447], [2.516, 3.775, 4.442], [0.0, 3.776, 4.454], [-0.002, 1.259, 4.455], [-0.001, 6.294, 4.456], [0.001, 8.812, 4.457], [1.271, 6.293, 5.339], [-1.272, 6.292, 5.342], [3.76, 6.295, 5.34], [-3.763, 6.296, 5.341], [-1.271, 3.775, 5.34], [1.271, 3.773, 5.338], [3.76, 3.775, 5.339], [-3.76, 3.776, 5.341], [-1.272, 5.035, 6.23], [3.756, 5.034, 6.227], [-1.271, 2.517, 6.229], [1.271, 5.033, 6.227], [1.273, 2.518, 6.232], [-1.27, 7.551, 6.229], [-3.766, 5.035, 6.227], [1.273, 7.55, 6.228], [0.0, 5.031, 7.067], [-0.001, 2.52, 7.066], [0.001, 7.548, 7.065], [5.03, 5.036, 7.062], [-2.521, 5.038, 7.169], [-2.516, 2.514, 7.172], [2.52, 2.514, 7.17], [2.514, 5.032, 7.17], [0.001, 3.777, 7.918], [-0.002, 1.26, 7.915], [-0.004, 8.809, 7.911], [-0.003, 6.292, 7.912], [2.516, 3.774, 8.1], [-2.518, 6.294, 8.102], [2.518, 6.288, 8.096], [-2.517, 3.776, 8.095], [-1.166, 3.778, 8.905], [1.162, 3.774, 8.908], [-1.164, 6.294, 8.904], [1.162, 1.257, 8.904], [1.163, 8.813, 8.896], [-1.166, 8.808, 8.904], [1.162, 6.288, 8.9], [-1.168, 1.256, 8.907], [-0.816, 2.517, 9.712], [0.8, 2.514, 9.708], [0.807, 7.554, 9.696], [-0.807, 5.036, 9.71], [0.805, 5.033, 9.71], [-0.803, 7.553, 9.704], [-4.233, 5.032, 9.708], [4.219, 5.031, 9.714], [-1.249, 2.521, 10.718], [1.234, 7.559, 10.705], [1.235, 5.037, 10.718], [1.24, 2.526, 10.713], [-1.246, 7.562, 10.709], [-1.241, 5.03, 10.718], [-3.798, 5.03, 10.712], [3.78, 5.036, 10.717], [-0.677, 7.761, 13.911], [-2.04, 4.623, 13.912], [1.105, 3.252, 13.907], [2.453, 6.397, 13.913], [0.209, 5.51, 15.31], [1.254, 8.473, 15.446], [-0.836, 2.547, 15.445], [3.168, 4.463, 15.446], [-2.755, 6.552, 15.451], [0.207, 0.474, 16.961], [-0.787, 7.528, 17.107], [2.225, 6.504, 17.107], [-1.812, 4.516, 17.114], [1.198, 3.492, 17.107], [-0.805, 2.485, 18.728], [3.232, 4.502, 18.727], [-2.822, 6.52, 18.729], [1.216, 8.539, 18.728], [0.204, 5.511, 18.743], [2.222, 6.524, 20.364], [1.208, 3.496, 20.364], [0.208, 0.478, 20.329], [-0.803, 7.528, 20.364], [-1.813, 4.506, 20.396], [-0.801, 2.497, 22.002], [3.225, 4.507, 21.985], [-2.822, 6.515, 22.001], [1.215, 8.533, 22.001], [0.197, 5.517, 22.002]]}, "structure_relaxed_in_r2scan": {"lattice_angstrom": [[5.035, 5.035, 0.0], [-5.035, 5.035, 0.0], [1.993, -1.161, 40.626]], "species": ["Hf", "Hf", "Hf", "Hf", "Hf", "Ru", "Ru", "Ru", "Ru", "Ru", "Hf", "Hf", "Hf", "Hf", "H", "H", "H", "H", "H", "H", "H", "H", "C", "C", "C", "C", "C", "C", "C", "C", "C", "C", "C", "C", "C", "C", "C", "C", "C", "C", "C", "C", "C", "C", "C", "C", "C", "C", "C", "C", "C", "C", "C", "C", "C", "C", "C", "C", "C", "C", "C", "C", "C", "C", "C", "C", "C", "C", "C", "C", "C", "C", "C", "C", "C", "C", "C", "C", "C", "C", "C", "C", "C", "C", "C", "C", "C", "C", "C", "C", "C", "C", "C", "C", "C", "C", "C", "C", "C", "C", "C", "C", "C", "C", "C", "C", "C", "C", "C", "C", "C", "C", "C", "C", "C", "C", "C", "C", "C", "C", "C", "C", "C", "C", "C", "C", "C", "C", "C", "C", "C", "C", "C", "C", "C", "C", "C", "C", "C", "C", "C", "C", "C", "C", "C", "C", "C", "C", "C", "C", "C", "C", "C", "C", "C", "C", "C", "C", "C", "C", "C", "C", "C", "C", "C", "C", "C", "C", "C", "C", "C", "C", "C", "C", "C", "C", "C", "C", "C", "C", "C", "C", "C", "C", "C", "C", "C", "C", "C", "C", "C", "C", "C", "C", "C", "C", "C", "C", "C", "C", "C", "C", "C", "C", "C", "C", "H", "H", "H", "H", "H", "H", "H", "H", "Hf", "Hf", "Hf", "Hf", "Ru", "Ru", "Ru", "Ru", "Ru", "Hf", "Hf", "Hf", "Hf", "Hf", "Ru", "Ru", "Ru", "Ru", "Ru", "Hf", "Hf", "Hf", "Hf", "Hf", "Ru", "Ru", "Ru", "Ru", "Ru"], "cartesian_positions_angstrom": [[2.23, 3.644, -17.008], [3.255, 6.659, -17.02], [-0.787, 4.668, -17.009], [0.24, 7.683, -17.01], [-3.803, 5.664, -16.891], [-1.704, 6.717, -15.334], [4.172, 4.607, -15.336], [0.179, 2.72, -15.333], [-2.743, 3.566, -15.333], [1.234, 5.661, -15.232], [3.416, 6.579, -13.842], [2.149, 3.475, -13.837], [0.32, 7.851, -13.838], [-0.95, 4.749, -13.838], [-0.009, 8.83, -10.725], [-0.008, 1.238, -10.727], [-0.002, 6.283, -10.722], [2.524, 6.268, -10.727], [-2.528, 3.79, -10.725], [-2.524, 6.279, -10.725], [-0.001, 3.796, -10.733], [2.537, 3.792, -10.733], [-0.001, 0.807, -9.719], [-0.002, 9.258, -9.714], [2.518, 5.84, -9.715], [-2.522, 4.225, -9.718], [-0.002, 5.848, -9.715], [-0.002, 4.229, -9.724], [-2.521, 5.847, -9.717], [2.523, 4.222, -9.721], [-3.779, 6.201, -8.907], [-1.261, 3.872, -8.912], [-3.778, 3.871, -8.908], [3.776, 6.198, -8.909], [1.26, 3.868, -8.918], [3.776, 3.869, -8.909], [1.257, 6.205, -8.911], [-1.26, 6.206, -8.91], [1.259, 2.519, -8.099], [-1.259, 2.517, -8.099], [1.257, 7.555, -8.098], [-1.259, 7.555, -8.1], [-3.779, 5.036, -7.917], [1.255, 5.036, -7.924], [-1.263, 5.039, -7.921], [3.775, 5.034, -7.917], [0.001, 2.517, -7.172], [-0.002, 7.553, -7.174], [2.516, 7.555, -7.173], [2.519, 2.516, -7.175], [-0.004, 5.037, -7.07], [-5.038, 5.035, -7.066], [2.515, 5.037, -7.07], [-2.52, 5.036, -7.068], [-0.001, 3.762, -6.228], [-0.001, 6.31, -6.231], [-0.002, 8.794, -6.232], [-0.001, 1.276, -6.227], [2.519, 3.76, -6.232], [2.517, 6.312, -6.231], [-2.519, 3.762, -6.229], [-2.52, 6.311, -6.23], [-1.258, 8.801, -5.34], [1.261, 3.759, -5.34], [-1.26, 6.308, -5.341], [1.259, 1.27, -5.338], [1.258, 6.306, -5.34], [-1.261, 1.276, -5.339], [1.256, 8.796, -5.341], [-1.261, 3.766, -5.339], [1.259, 5.033, -4.453], [3.776, 5.038, -4.453], [-1.258, 5.038, -4.45], [-3.777, 5.032, -4.452], [-1.258, 7.554, -4.445], [1.258, 7.552, -4.444], [1.259, 2.515, -4.443], [-1.259, 2.521, -4.443], [0.0, 0.0, -3.561], [0.0, 2.518, -3.561], [-2.518, 2.518, -3.561], [-2.518, 5.036, -3.561], [2.518, 2.518, -3.561], [2.518, 5.036, -3.561], [0.0, 5.036, -3.561], [0.0, 7.553, -3.561], [0.0, 1.259, -2.67], [0.0, 3.777, -2.67], [-2.518, 3.777, -2.67], [-2.518, 6.294, -2.67], [2.518, 3.777, -2.67], [2.518, 6.294, -2.67], [0.0, 6.294, -2.67], [0.0, 8.812, -2.67], [-3.777, 3.777, -1.78], [1.259, 1.259, -1.78], [-1.259, 1.259, -1.78], [-1.259, 3.777, -1.78], [-1.259, 6.294, -1.78], [3.777, 3.777, -1.78], [1.259, 3.777, -1.78], [1.259, 6.294, -1.78], [-3.777, 5.036, -0.89], [1.259, 2.518, -0.89], [-1.259, 2.518, -0.89], [-1.259, 5.036, -0.89], [-1.259, 7.553, -0.89], [3.777, 5.036, -0.89], [1.259, 5.036, -0.89], [1.259, 7.553, -0.89], [-2.518, 2.518, 0.0], [-2.518, 5.036, 0.0], [0.0, 0.0, 0.0], [0.0, 2.518, 0.0], [0.0, 5.036, 0.0], [0.0, 7.553, 0.0], [2.518, 2.518, 0.0], [2.518, 5.036, 0.0], [-2.518, 3.777, 0.89], [-2.518, 6.294, 0.89], [0.0, 1.259, 0.89], [0.0, 3.777, 0.89], [0.0, 6.294, 0.89], [0.0, 8.812, 0.89], [2.518, 3.777, 0.89], [2.518, 6.294, 0.89], [-1.259, 1.259, 1.78], [-1.259, 3.777, 1.78], [-3.777, 3.777, 1.78], [1.259, 1.259, 1.78], [1.259, 3.777, 1.78], [1.259, 6.294, 1.78], [-1.259, 6.294, 1.78], [3.777, 3.777, 1.78], [-1.259, 2.518, 2.67], [-1.259, 5.036, 2.67], [-3.777, 5.036, 2.67], [1.259, 2.518, 2.67], [1.259, 5.036, 2.67], [1.259, 7.553, 2.67], [-1.259, 7.553, 2.67], [3.777, 5.036, 2.67], [0.0, 0.0, 3.561], [0.0, 2.518, 3.561], [-2.518, 2.518, 3.561], [-2.518, 5.036, 3.561], [2.518, 2.518, 3.561], [2.518, 5.036, 3.561], [0.0, 5.036, 3.561], [0.0, 7.553, 3.561], [2.518, 6.294, 4.446], [-2.516, 6.295, 4.442], [-2.519, 3.779, 4.445], [2.518, 3.775, 4.442], [-0.0, 3.775, 4.455], [0.002, 1.259, 4.452], [0.0, 6.294, 4.455], [-0.0, 8.813, 4.453], [1.272, 6.296, 5.34], [-1.274, 6.296, 5.34], [3.766, 6.296, 5.34], [-3.761, 6.294, 5.339], [-1.275, 3.776, 5.34], [1.273, 3.775, 5.339], [3.762, 3.777, 5.342], [-3.762, 3.78, 5.34], [-1.271, 5.037, 6.231], [3.761, 5.037, 6.23], [-1.273, 2.518, 6.232], [1.275, 5.036, 6.231], [1.273, 2.517, 6.23], [-1.276, 7.553, 6.233], [-3.761, 5.036, 6.229], [1.272, 7.555, 6.229], [-0.0, 5.035, 7.069], [-0.0, 2.521, 7.069], [-0.001, 7.551, 7.067], [5.035, 5.04, 7.063], [-2.518, 5.036, 7.171], [-2.518, 2.52, 7.173], [2.515, 2.516, 7.172], [2.522, 5.038, 7.173], [-0.002, 3.78, 7.92], [-0.002, 1.26, 7.92], [-0.002, 8.813, 7.912], [-0.001, 6.294, 7.915], [2.519, 3.776, 8.1], [-2.516, 6.295, 8.101], [2.518, 6.295, 8.097], [-2.518, 3.778, 8.099], [-1.167, 3.779, 8.91], [1.164, 3.775, 8.908], [-1.164, 6.295, 8.908], [1.168, 1.262, 8.908], [1.165, 8.811, 8.901], [-1.164, 8.812, 8.905], [1.165, 6.296, 8.906], [-1.17, 1.258, 8.91], [-0.818, 2.518, 9.72], [0.803, 2.518, 9.712], [0.807, 7.557, 9.711], [-0.814, 5.037, 9.717], [0.804, 5.036, 9.708], [-0.809, 7.555, 9.708], [-4.222, 5.034, 9.71], [4.224, 5.033, 9.716], [-1.248, 2.522, 10.728], [1.23, 7.558, 10.723], [1.231, 5.042, 10.718], [1.242, 2.521, 10.718], [-1.246, 7.56, 10.716], [-1.249, 5.034, 10.725], [-3.79, 5.03, 10.716], [3.789, 5.036, 10.723], [-0.708, 7.694, 13.945], [-1.982, 4.594, 13.951], [1.12, 3.326, 13.949], [2.393, 6.425, 13.949], [0.204, 5.513, 15.348], [1.258, 8.451, 15.446], [-0.852, 2.574, 15.447], [3.143, 4.454, 15.444], [-2.736, 6.567, 15.446], [0.206, 0.474, 17.002], [-0.792, 7.529, 17.119], [2.226, 6.506, 17.12], [-1.816, 4.514, 17.131], [1.198, 3.49, 17.121], [-0.802, 2.479, 18.727], [3.236, 4.502, 18.724], [-2.824, 6.516, 18.726], [1.211, 8.538, 18.726], [0.206, 5.509, 18.738], [2.222, 6.521, 20.369], [1.21, 3.491, 20.369], [0.208, 0.474, 20.335], [-0.802, 7.524, 20.369], [-1.812, 4.503, 20.402], [-0.802, 2.498, 22.013], [3.225, 4.504, 22.0], [-2.815, 6.51, 22.013], [1.22, 8.532, 22.013], [0.196, 5.511, 22.014]]}}], "notes_on_the_results": {"notes": ["the search could add or remove atoms at the chemical potentials given, as if from a reservoir, and the interface energy includes what that gained; had the two crystals been their only source, with pure elements left over, the same cells would give 3.20 J/m², or less if those elements reacted in turn"]}, "run_times": ["structure search with the learned potential PET-MAD (243 atoms): 1,754 s on 16 vCPUs (AMD EPYC).", "r²SCAN relaxation in our DFT code (243 atoms): 540 s on 16 vCPUs (Intel Xeon).", "r²SCAN single point in our DFT code (243 atoms): 1,824 s on 16 vCPUs (Intel Xeon)."]}